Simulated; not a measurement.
{"formula": "Sr2Bi", "space_group": "I4/mmm", "property": "phonon-limited electrical resistivity", "method": {"name": "An attempt at harmonic phonons and their coupling to the electrons by linear response in PBEsol, with spin–orbit coupling, and then at the Boltzmann equation, whose result our own script scales to the converged plasma energy", "program": "dft"}, "notes": ["The second relaxation and the linear response have no dispersion forces.", "The second relaxation has no spin–orbit coupling.", "It's in PBEsol since we don't run r²SCAN's linear response with spin–orbit coupling."], "caution": "Some of these results are doubtful; see the notes after them.", "values": {"resistivity_300K_microohm_cm": null}, "structure": {"cell": {"a": 5.083, "c": 17.989}, "sites": [["Sr", "4c", 0, 0.5, 0], ["Sr", "4e", 0, 0, 0.1771], ["Bi", "4e", 0, 0, 0.3646]], "relaxed_in": "r²SCAN+rVV10", "starting_structure": "a calculated one from the Materials Project"}, "ground_state": {"method": "r²SCAN+rVV10", "program": "dft", "energy_above_hull_meV_per_atom": 25, "magnetic_order": "none"}, "notes_on_the_results": {"notes": ["No value is given. It is a semimetal or a poor metal, with a plasma energy of 1.0 eV in PBEsol, whose few carriers depend too much on the functional and the mesh.", "The run's numbers follow all the same. They may be far off.", "The DFT code relaxed the crystal again in PBEsol, where its volume is 2.3% smaller. Linear response gave its harmonic phonons and their coupling to the electrons, with spin–orbit coupling, on a mesh that stands for a supercell 14 Å wide. The electrons' smearing of 0.4 eV, with which the phonons were calculated, can hide a weak charge-density wave. For the sums over the Fermi surface, the phonons and their coupling were interpolated onto a much denser mesh.", "By the Boltzmann equation, phonons give a perfect crystal 101 μΩ cm at 300 K, as the inverse of its mean conductivity. It is 79.9 in the plane of a and b, and 221 along c.", "Carriers, in PBEsol: a plasma energy of 0.97 eV, 0.29 states per eV per atom at the Fermi level, and a root mean square speed of 0.22 × 10⁶ m/s. The plasma energy is a root mean square over directions. It is 1.09 in the plane of a and b, and 0.655 along c.", "Scattering: λ = 0.08, and λ_tr = 0.09 with each collision counted by how much it turns the current. Half of λ_tr comes from phonons under 8.3 meV. The lifetime, by Drude's formula, is 51.6 fs.", "In μΩ cm, the resistivity is 1207 λ_tr over the square of the plasma energy in eV, times 0.99 for how fully 300 K excites the phonons, and times 0.91 for the rest: the current favours the states that scatter least, and the bands change within kT of the Fermi level. With only the temperature and the phonons' excitation changed, as in Ziman's formula, it rises by 0.340% per K at 300 K, and falls to 22.6 μΩ cm at 77 K, where that formula errs high. Half of the resistivity at 77 K comes from phonons under 8.0 meV.", "The mean free path, weighted by the current, is 9.93 nm. A square wire 8 nm wide along a, the best of three directions at right angles, would have 154 μΩ cm, if its walls scatter every electron diffusely. Wires in other directions may differ: in our two tests on cubic metals, they gave up to 7% more in NiAl, and about twice as much in ReO₃.", "By Drude's formula, the resistivity is scaled from the plasma energy on the Fermi surface's mesh to the converged one. The mean free path isn't scaled, and its change with the mesh isn't given. With an eighth of the points on the mesh for the Fermi surface, the resistivity comes out 3% higher, and changes by up to 3% along single directions, and the wire's differs by 2%. The density of states on the mesh for the Fermi surface is 8% below the converged one, so λ is probably about as much too low. The figure that is given for the states at the Fermi level is the converged one, and not the mesh's. The phonons' own mesh wasn't refined. The phonons were calculated directly at none of the wavevectors that would double the primitive cell, so an instability there could be missed."], "on_the_method": {"known_error": "In our tests on 16 heavy metals it gave 0.6 to 1.3 times the measured resistivities, and typically 0.85 times. Those runs had passed the checks that this one failed."}}, "run_times": {"this_property": ["PBEsol single point (6 atoms, 75 k-points): 5 s on 4 vCPUs (AMD EPYC).", "PBEsol relaxation, 2 runs (6 atoms): 17 s (243 k-points, 5 steps) and 21 s (392 k-points, 4 steps) on 4 vCPUs (AMD EPYC).", "PBEsol+SOC DFPT electron–phonon coupling with its ground state, Boltzmann resistivity and Eliashberg equations (6 atoms, 72 k-points, 9-point q-mesh, 1,944-point fine k- and q-mesh): 55 min on 60 vCPUs (Intel Xeon).", "Together these used 55 vCPU-hours."]}}